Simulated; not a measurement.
{"formula": "Co5Ni", "space_group": "Amm2", "property": "electric field gradients and quadrupole couplings", "method": {"name": "r²SCAN", "program": "our DFT code", "known_error": "In our tests on 74 crystals, none a known magnet or with a U, 83 quadrupole couplings lay typically 10% from the measured ones, but small ones can be far off, and in four salts with nearly degenerate d orbitals Fe's Mössbauer splittings were mostly 1.6 to 3 times too large."}, "notes": ["The gradients are for atoms at rest. Vzz is the tensor's principal value of largest size. A coupling is the size of eQVzz/h, for the isotope's tabulated quadrupole moment Q (Stone, IAEA, INDC(NDS)-0833, 2021). A site's number counts its element's sites in the structure's order.", "The gradient at Ni is less sure than the known error says. In our repeats of gradients over 0.3 × 10²¹ V/m² that passed our other checks, our DFT code's and VASP's sizes differed by over a quarter at 17 of 48 sites of Ni and 12 of 44 of Ir, against 4% of all others.", "The gradients are those of the magnetic state, whose order, uneven filling of the orbitals or slight distortion can give a site a gradient or an asymmetry that the structure's symmetry forbids. Where it makes a site's atoms differ, the largest is given. An NQR line leaves out the hyperfine field of that order, which would split it.", "The remaining notes are on the crystal's structure and ground state.", "r²SCAN puts the magnetic metals Cr, Fe and Co too low in energy beside many of their compounds, so one that has been made can seem unstable, most of all where that element is among its competing phases.", "r²SCAN can give a metal moments that are too large, or that the real one lacks, and can choose the wrong order."], "caution": "Some of these results are doubtful; see the notes after them.", "structure": {"cell": {"a": 3.997, "b": 2.463, "c": 12.93}, "sites": [["Co", "2a", 0, 0, 0], ["Co", "2a", 0, 0, 0.3326], ["Co", "2a", 0, 0, 0.6658], ["Co", "2b", 0.5, 0, 0.1098], ["Co", "2b", 0.5, 0, 0.4421], ["Ni", "2b", 0.5, 0, 0.7767]], "relaxed_in": "r²SCAN", "starting_structure": "a calculated one from the Alexandria database"}, "values": {"sites": {"Co1": {"Vzz_1e21_V_per_m2": 1.19, "asymmetry": 0.91, "Vzz_axis": "along c", "isotope": "59Co", "quadrupole_coupling_size_MHz": 12.1, "highest_NQR_line_MHz": 2.36}, "Co2": {"Vzz_1e21_V_per_m2": -1.21, "asymmetry": 0.04, "Vzz_axis": "along c", "isotope": "59Co", "quadrupole_coupling_size_MHz": 12.3, "highest_NQR_line_MHz": 2.64}, "Co3": {"Vzz_1e21_V_per_m2": -0.72, "asymmetry": 0.39, "Vzz_axis": "along b (towards a neighbouring Co)", "isotope": "59Co", "quadrupole_coupling_size_MHz": 7.34, "highest_NQR_line_MHz": 1.55}, "Co4": {"Vzz_1e21_V_per_m2": 1.69, "asymmetry": 0.86, "Vzz_axis": "along c", "isotope": "59Co", "quadrupole_coupling_size_MHz": 17.2, "highest_NQR_line_MHz": 3.39}, "Co5": {"Vzz_1e21_V_per_m2": -1.08, "asymmetry": 0.28, "Vzz_axis": "along a", "isotope": "59Co", "quadrupole_coupling_size_MHz": 11.0, "highest_NQR_line_MHz": 2.33}, "Ni": {"Vzz_1e21_V_per_m2": 0.86, "asymmetry": 0.72, "isotope": "61Ni", "quadrupole_coupling_size_MHz": 3.39, "highest_NQR_line_MHz": 1.84}}}, "ground_state": {"method": "r²SCAN", "program": "our DFT code", "energy_above_hull_meV_per_atom": 25, "magnetic_order": "ferromagnetic"}, "notes_on_the_results": {"notes": ["By Löwdin's projections, Co1's d orbitals hold 7.78 electrons, and dxy + dx²−y² − (dxz + dyz)/2 − dz² is +0.04, with z along the axis of Vzz; Co2's d orbitals hold 7.76 electrons, and dxy + dx²−y² − (dxz + dyz)/2 − dz² is −0.04, with z along the axis of Vzz; Co4's d orbitals hold 7.78 electrons, and dxy + dx²−y² − (dxz + dyz)/2 − dz² is +0.04, with z along the axis of Vzz. These counts move charge from anions to cations, so they compare only between sites with like neighbours, and to about 0.03 electron. A positive imbalance makes Vzz more positive, but uneven p orbitals, which aren't counted, often outweigh it.", "At Ni, a coarser mesh of k-points may change the gradient by up to a quarter, or by 0.04 × 10²¹ V/m² where it is small.", "Where the asymmetry is near 1, Vzz's sign and axis say little."]}, "run_times": {"this_property": ["Our DFT code, r²SCAN single point with electric field gradients, 2 runs (6 atoms, spin-polarised): 96 s (2,880 k-points) and 3.1 min (6,500 k-points) on 16 vCPUs (AMD EPYC).", "Our DFT code, r²SCAN single point (6 atoms, 1,440 k-points, spin-polarised): 2.8 min on 4 vCPUs (AMD EPYC).", "Together these used 86 vCPU-minutes."]}}